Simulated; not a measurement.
{"material": "amorphous Ge₂₂In₁₄S₅₈Se₆", "family": "infrared chalcogenide glasses", "design": {"base": "S", "second": "Se", "second_percent": 6, "third": "Ge", "third_percent": 22, "fourth": "In", "fourth_percent": 14}, "nominal_atomic_percent": {"Ge": 22.0, "In": 14.0, "S": 58.0, "Se": 6.0}, "method": "One cell of this glass, which learned potentials quenched from the melt and DFT then relaxed. One cell's values scatter about the glass's. The melts were cooled under a load, which was chosen to bring six trial glasses near their measured densities. So fast a quench leaves more disorder than a real glass has, and the composition may really crystallise or unmix. VASP then calculated the cells in r²SCAN+rVV10 at one k-point, without spin. A cell counts as relaxed if no force is over 0.15 eV/Å. A learned potential proposes how the ions follow a strain or a field, and directions in which it slides are pinned. That can leave one cell's modulus a fifth too high. The moduli are Voigt's averages, an upper bound. Neighbours are counted within 0.4 Å of the sum of their covalent radii but not across four-membered rings, and their means are over the atoms. The mean bond length averages each kind of bond's median. The formation energy is from the elements' crystals and molecules, whose runs had their own cutoff and k-meshes, with no correction. The electrons' responses are plain r²SCAN's. The spectrum is of independent electrons on a finer mesh, with the empty bands raised by HSE06's shift. Tauc's line is fitted where α is 100,000 to 400,000 per cm. The index is at 1550 nm, from that spectrum alone. The index leaves out the defects' absorption, below the Tauc gap or under 0.25 eV in r²SCAN. A nearly gapless cell's index can be a fifth from the others'.", "check_against_measurements": {"summary": "Against measurements on chalcogenide films and glasses, this method's mean error, and its root-mean-square error in a change, were: density 3% low and 4% (32 cases, and 1 with no value); Young's modulus 14% low and 20% (32 cases); index 7% high and 11% (18 cases); dielectric constant κ 4% high and 24% (8 cases, and 2 with no value); Tauc gap 22% low and 29% (27 cases). Over amorphous materials of all sorts, they were 1% high and 2% for 50 bond lengths, and 1% high and 13% for 53 coordination numbers. Between like materials the Tauc gap did no better than predicting no change. There were too few cases to judge dielectric constant κ. No formation energy or thermal conductivity was compared.", "properties": {"density": {"bar": "met", "least_change_taken_as_resolved": "10%"}, "Young's modulus": {"bar": "missed, with an error in a change of 20%, against a bar of 13% and 44% for predicting no change", "least_change_taken_as_resolved": "22%"}, "refractive index": {"bar": "missed, with an error in a change of 11%, against a bar of 3.5% and 22% for predicting no change", "least_change_taken_as_resolved": "13%"}, "mean bond length": {"bar": "missed, with an error in a change of 2.7% among films, against a bar of 2% and 22% for predicting no change", "least_change_taken_as_resolved": "4%"}, "mean coordination number": {"bar": "missed, with an error in a change of 13% (15% among films), against a bar of 10% and 69% for predicting no change", "least_change_taken_as_resolved": "17%"}}, "failed": {"Tauc gap, between like materials": "an error in a change of 29%, against a bar of 9% and 24% for predicting no change"}}, "atoms_in_the_cell": {"Ge": 22, "In": 14, "S": 58, "Se": 6}, "density_g_per_cm3": 3.383, "youngs_modulus_gpa": 23.428, "mean_coordination": 2.9, "mean_bond_length_angstrom": 2.368, "formation_energy_ev_per_atom": -0.393, "static_dielectric_constant": 10.166, "refractive_index": 2.212, "tauc_gap_ev": 2.384, "bulk_modulus_gpa": 16.926, "shear_modulus_gpa": 9.229, "electronic_dielectric_constant": 4.967, "hse06_gap_between_levels_at_gamma_ev": 2.279, "failures": [], "structure_from_the_learned_potential": {"cubic_cell_side_angstrom": 13.828, "positions_angstrom": {"Ge": [[12.718, 9.709, 6.579], [6.854, 11.401, 12.903], [0.254, 12.739, 7.163], [8.522, 10.989, 2.972], [6.832, 5.746, 6.495], [1.036, 10.307, 1.755], [3.111, 3.443, 3.586], [9.755, 3.975, 12.616], [3.509, 5.739, 1.088], [8.97, 13.601, 0.819], [9.776, 0.012, 4.42], [12.197, 0.328, 13.129], [2.255, 10.037, 7.687], [12.882, 3.432, 11.26], [1.94, 2.054, 6.791], [10.999, 5.428, 2.221], [5.1, 11.761, 6.86], [4.4, 2.514, 0.414], [4.834, 0.625, 8.137], [7.261, 6.135, 10.21], [6.649, 5.122, 13.404], [0.684, 6.033, 9.248]], "In": [[6.283, 9.195, 4.606], [7.77, 2.207, 6.968], [12.687, 10.587, 13.2], [8.885, 9.271, 11.623], [12.117, 1.825, 7.052], [10.714, 4.726, 9.327], [9.871, 5.065, 5.197], [12.634, 8.429, 3.074], [12.42, 2.525, 2.875], [4.733, 11.473, 1.928], [12.426, 8.465, 9.827], [4.025, 7.166, 7.775], [5.164, 8.464, 0.387], [1.618, 0.352, 1.149]], "S": [[6.866, 13.419, 0.077], [3.521, 0.646, 13.441], [11.286, 8.787, 12.081], [3.342, 10.732, 5.868], [2.926, 4.033, 13.648], [12.368, 6.305, 8.316], [8.031, 11.519, 11.082], [8.395, 7.902, 9.649], [8.321, 8.833, 3.237], [1.55, 0.109, 5.806], [3.777, 9.178, 9.054], [7.513, 9.342, 13.776], [12.917, 0.056, 1.396], [12.512, 12.518, 11.721], [6.465, 1.866, 8.985], [10.078, 11.651, 4.405], [6.412, 2.902, 13.238], [8.991, 1.112, 2.62], [6.641, 12.17, 3.348], [5.82, 5.478, 8.532], [5.219, 6.964, 5.514], [13.628, 2.005, 12.758], [11.452, 7.318, 1.25], [1.284, 11.653, 8.823], [6.915, 3.867, 5.357], [8.446, 4.274, 10.267], [13.313, 11.516, 5.464], [2.14, 5.642, 7.623], [8.757, 6.754, 6.64], [4.889, 12.387, 8.988], [4.548, 9.128, 2.77], [11.57, 10.215, 8.411], [11.868, 0.867, 4.653], [6.835, 10.438, 6.644], [0.165, 3.362, 6.77], [12.654, 10.751, 1.903], [12.5, 13.663, 8.342], [5.632, 6.266, 11.734], [1.264, 8.584, 3.089], [0.807, 7.77, 10.595], [8.949, 5.107, 2.952], [10.121, 3.402, 7.075], [5.77, 5.951, 1.46], [11.43, 2.419, 9.963], [11.671, 5.255, 11.848], [1.32, 10.272, 13.401], [2.692, 5.589, 3.152], [5.115, 0.03, 5.997], [3.579, 3.204, 5.733], [2.971, 7.459, 13.712], [8.71, 0.071, 6.318], [11.62, 3.749, 0.916], [4.866, 2.475, 2.603], [2.944, 1.708, 8.746], [8.698, 5.921, 13.436], [10.013, 0.788, 12.977], [0.763, 8.531, 6.932], [9.615, 11.506, 1.025]], "Se": [[1.126, 4.041, 10.417], [2.303, 12.161, 2.737], [11.288, 8.459, 5.233], [4.51, 11.016, 13.133], [12.358, 4.983, 4.185], [1.234, 2.136, 3.004]]}}, "structure_relaxed_by_dft": {"cubic_cell_side_angstrom": 13.957, "positions_angstrom": {"Ge": [[12.92, 9.777, 6.679], [6.973, 11.458, 13.064], [0.282, 12.877, 7.165], [8.603, 11.083, 3.053], [6.876, 5.894, 6.547], [1.038, 10.414, 1.774], [3.103, 3.476, 3.564], [9.917, 3.941, 12.823], [3.573, 5.821, 1.078], [9.062, 13.679, 0.888], [9.844, 0.006, 4.515], [12.263, 0.318, 13.314], [2.334, 10.177, 7.735], [12.972, 3.403, 11.324], [1.901, 2.067, 6.742], [11.057, 5.489, 2.245], [5.172, 11.892, 6.897], [4.435, 2.585, 0.383], [4.82, 0.649, 8.117], [7.362, 6.17, 10.273], [6.754, 5.175, 13.509], [0.69, 6.034, 9.356]], "In": [[6.346, 9.345, 4.672], [7.819, 2.283, 7.044], [12.781, 10.647, 13.368], [8.992, 9.333, 11.731], [12.215, 1.885, 7.172], [10.767, 4.773, 9.466], [9.814, 5.056, 5.214], [12.792, 8.498, 3.159], [12.376, 2.473, 2.861], [4.782, 11.59, 1.931], [12.587, 8.486, 9.948], [4.019, 7.276, 7.852], [5.274, 8.535, 0.402], [1.635, 0.433, 1.182]], "S": [[6.95, 13.467, 0.155], [3.548, 0.709, 13.566], [11.411, 8.827, 12.209], [3.428, 10.837, 5.895], [2.985, 4.131, 13.731], [12.496, 6.332, 8.436], [8.12, 11.602, 11.222], [8.639, 7.874, 9.763], [8.428, 8.926, 3.326], [1.478, 0.137, 5.725], [3.818, 9.314, 9.145], [7.655, 9.417, 13.932], [13.013, 0.099, 1.459], [12.544, 12.622, 11.914], [6.374, 1.967, 8.993], [10.144, 11.771, 4.501], [6.457, 2.954, 13.345], [9.113, 1.103, 2.67], [6.7, 12.239, 3.434], [5.878, 5.615, 8.594], [5.239, 7.102, 5.576], [13.678, 2.012, 12.895], [11.614, 7.376, 1.304], [1.375, 11.838, 8.82], [7.014, 3.998, 5.4], [8.463, 4.268, 10.324], [13.461, 11.583, 5.516], [2.198, 5.644, 7.773], [8.821, 6.877, 6.633], [4.932, 12.546, 9.012], [4.641, 9.226, 2.79], [11.805, 10.3, 8.526], [11.924, 0.867, 4.754], [6.908, 10.559, 6.748], [0.146, 3.409, 6.74], [12.778, 10.834, 1.956], [12.686, 13.794, 8.396], [5.775, 6.381, 11.849], [1.317, 8.715, 3.132], [0.84, 7.737, 10.742], [8.978, 5.195, 2.918], [10.178, 3.463, 7.175], [5.845, 6.014, 1.435], [11.522, 2.409, 9.996], [11.777, 5.24, 11.94], [1.311, 10.373, 13.546], [2.774, 5.644, 3.158], [5.146, 0.024, 5.991], [3.569, 3.205, 5.718], [3.023, 7.58, 13.889], [8.715, 0.105, 6.38], [11.658, 3.813, 0.885], [4.867, 2.507, 2.584], [2.872, 1.649, 8.704], [8.833, 5.91, 13.571], [10.071, 0.798, 13.184], [0.869, 8.629, 7.023], [9.742, 11.602, 1.115]], "Se": [[1.076, 3.97, 10.432], [2.333, 12.312, 2.712], [11.498, 8.469, 5.365], [4.621, 11.069, 13.254], [12.356, 4.916, 4.194], [1.168, 2.242, 2.985]]}}, "run_times": ["melt and quench on a learned NEP in LAMMPS, and an anneal on PET-MAD-S 1.6, 6 runs (100 atoms): 840 to 1,149 s each on 4 vCPUs (Intel Xeon).", "r²SCAN+rVV10 relaxation in VASP, 6 runs (100 atoms): 247 to 1,306 s each on 16 vCPUs (AMD EPYC, Intel Xeon).", "r²SCAN response to a field in VASP, 4 runs (100 atoms): 1,558 to 1,965 s each on 16 vCPUs (AMD EPYC, Intel Xeon).", "r²SCAN+rVV10 force constants in VASP, 4 runs (100 atoms): 613 to 1,345 s each on 16 vCPUs (AMD EPYC, Intel Xeon).", "r²SCAN+rVV10 elastic constants in VASP, 6 runs (100 atoms): 723 to 2,601 s each on 16 vCPUs (AMD EPYC, Intel Xeon).", "HSE06 levels in VASP, 4 runs (100 atoms): 135 to 199 s each on 16 vCPUs (AMD EPYC, Intel Xeon).", "r²SCAN optical spectrum in VASP, 4 runs (100 atoms): 412 to 691 s each on 16 vCPUs (AMD EPYC, Intel Xeon)."]}